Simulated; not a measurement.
{"formula": "Rb3HTe", "space_group": "Pm-3m", "property": "spin–orbit splittings at the band edges", "method": {"name": "r²SCAN with spin–orbit coupling", "program": "dft", "known_error": "In our tests on 11 semiconductors with no atom heavier than tellurium, r²SCAN's split-off energies were typically 5% under the measured ones (in Carrier and Wei, arXiv:cond-mat/0403409), while its gaps are usually too narrow, and its spin splittings have had only one test against measurement (Sakano et al., arXiv:1205.3005)."}, "notes": ["The bands, and so the gap, were made self-consistent with spin–orbit coupling, with no atom moved.", "The crystal has an inversion, which with time reversal keeps every level twofold, so no band's spins are split.", "The remaining notes are on the crystal's structure and ground state.", "The gap in r²SCAN+rVV10 is typically 20 to 30% too narrow, by our tests.", "With spin–orbit coupling a gap in r²SCAN+rVV10 is usually too narrow, so it needn't be nearer the real one than the gap without."], "structure": {"cell": {"a": 5.544}, "sites": [["Rb", "3c", 0, 0.5, 0.5], ["H", "1b", 0.5, 0.5, 0.5], ["Te", "1a", 0, 0, 0]], "relaxed_in": "r²SCAN+rVV10", "starting_structure": "a calculated one from the Alexandria database"}, "values": {"r²SCAN_gap_without_the_coupling_eV": 3.24, "r²SCAN_gap_with_the_coupling_eV": 3.03, "valence_top_at": "Γ", "conduction_bottom_at": "R", "valence_split_off_energy_eV": 0.68, "valence_spin_splitting_meV": 0, "valence_spin_splitting_coefficient_α_eV_Å": 0, "conduction_split_off_energy_eV": 0.003, "conduction_spin_splitting_meV": 0, "conduction_spin_splitting_coefficient_α_eV_Å": 0}, "ground_state": {"method": "r²SCAN+rVV10", "program": "dft", "energy_above_hull_meV_per_atom": 0, "magnetic_order": "none"}, "notes_on_the_results": {"notes": ["Without the coupling, the valence edge at Γ is a threefold level. With it, the edge there is fourfold, counting spins, and a twofold level lies 681 meV lower, which is the split-off energy.", "Without the coupling, the conduction edge at R is a threefold level. The coupling splits it by under 3.0 meV."]}, "run_times": {"this_property": ["r²SCAN single point, 2 runs (5 atoms): 3 s (54 k-points) and 4 s (256 k-points) on 4 vCPUs (AMD EPYC).", "r²SCAN single point with band energies, 3 runs (5 atoms, 54 k-points): from 3 s (bands at 7 k-points) to 4 s (bands at 11 k-points) on 4 vCPUs (AMD EPYC), summing to 11 s.", "r²SCAN+SOC single point with band energies (5 atoms, 54 k-points, with a search for the band edges over many further k-points): 6 s on 16 vCPUs (AMD EPYC).", "Together these used 2.8 vCPU-minutes."]}}